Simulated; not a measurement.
{"formula": "BaPt2Al3", "space_group": "Cmcm", "property": "plasma frequency and Fermi velocity", "method": {"name": "r²SCAN", "program": "The DFT code and BoltzTraP2 26.3.1", "known_error": "In our tests on 28 metals, its plasma frequencies missed the measured ones by 13% in the median and were mostly too high, most of all in the magnets Fe and FeSn, at 1.7 and 2.6 times the measured."}, "notes": ["BoltzTraP2 interpolated the bands from 368 irreducible k-points. The sums over the Fermi surface are at 300 K, without spin–orbit coupling. The plasma frequency is Drude's, unscreened. All electrons are taken to have one mean free path λ, which isn't calculated. Correlations that make electrons heavier are left out."], "values": {"plasma_frequency_eV": 3.09, "rms_fermi_velocity_1e5_m_per_s": 4.56, "resistivity_times_mean_free_path_1e-16_ohm_m2": 26.0, "lowest_plasma_frequency_eV": 2.44, "highest_plasma_frequency_eV": 3.58, "resistivity_times_mean_free_path_along_best_axis_1e-16_ohm_m2": 18.1, "resistivity_times_mean_free_path_along_worst_axis_1e-16_ohm_m2": 40.7}, "structure": {"cell": {"a": 10.9, "b": 8.025, "c": 5.502}, "sites": [["Ba", "4c", 0, 0.1451, 0.25], ["Pt", "8e", 0.3067, 0, 0], ["Al", "4c", 0, 0.5768, 0.25], ["Al", "8g", 0.2012, 0.7764, 0.25]], "relaxed_in": "r²SCAN", "starting_structure": "a calculated one from the Alexandria database"}, "ground_state": {"method": "r²SCAN", "program": "dft", "energy_above_hull_meV_per_atom": 0, "magnetic_order": "none"}, "notes_on_the_results": {"notes": ["The plasma frequency is 3.58 eV along c, 3.14 along a and 2.44 along b, with a root mean square of 3.09. On their own k-mesh, these sums have 0.35 states per eV and atom at the Fermi level.", "The resistivity times λ is 18.1 × 10⁻¹⁶ Ω m² along c, 28.0 along a and 40.7 along b, with a harmonic mean of 26.0."]}, "run_times": {"this_property": ["r²SCAN single point with band energies, 5 runs (12 atoms, 192 k-points): from 11 s (bands at 58 k-points) to 24 s (bands at 320 k-points) on 16 vCPUs (AMD EPYC), summing to 82 s.", "BoltzTraP2, band interpolation and Boltzmann transport, 3 runs (12 atoms, 5 bands): from 4 s (58 irreducible k-points) to 5 s (368 irreducible k-points) on 4 vCPUs (AMD EPYC), summing to 13 s.", "Together these used 23 vCPU-minutes."]}}